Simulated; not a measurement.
{"formula": "K2ZnP4O12", "space_group": "Cc", "property": "band gap", "method": {"name": "HSE06, without phonons or spin–orbit coupling, but for the values that name the coupling", "program": "dft"}, "structure": {"cell": {"a": 11.106, "b": 12.519, "c": 7.651, "beta": 102.7}, "sites": [["K", "4a", 0, 0.1261, 0], ["K", "4a", 0.2001, 0.3655, 0.8337], ["Zn", "4a", 0.367, 0.1553, 0.1684], ["P", "4a", 0.0316, 0.1599, 0.494], ["P", "4a", 0.1867, 0.3114, 0.3394], ["P", "4a", 0.2587, 0.0736, 0.7567], ["P", "4a", 0.4795, 0.0765, 0.6011], ["O", "4a", 0.0019, 0.2368, 0.6282], ["O", "4a", 0.0834, 0.2216, 0.3407], ["O", "4a", 0.1016, 0.4115, 0.2581], ["O", "4a", 0.1482, 0.0897, 0.5868], ["O", "4a", 0.2382, 0.142, 0.9075], ["O", "4a", 0.2559, 0.3407, 0.5203], ["O", "4a", 0.2567, 0.2787, 0.2014], ["O", "4a", 0.27, 0.0444, 0.2788], ["O", "4a", 0.3737, 0.1234, 0.6909], ["O", "4a", 0.4379, 0.4161, 0.8983], ["O", "4a", 0.4673, 0.0411, 0.0743], ["O", "4a", 0.4893, 0.1489, 0.4497]], "relaxed_in": "r²SCAN", "starting_structure": "a calculated one from the Materials Project"}, "values": {"band_gap_eV": 7.06, "gap_type": "direct", "valence_top_at": "Γ", "conduction_bottom_at": "Γ", "least_direct_gap_eV": 7.06, "band_gap_with_spin_orbit_eV": 7.05}, "ground_state": {"method": "r²SCAN", "program": "dft", "energy_above_hull_meV_per_atom": 5, "band_gap_eV": 5.79, "magnetic_order": "none"}, "notes_on_the_results": {"notes": ["The gap with spin–orbit coupling is HSE06's, less the 0.01 eV that the coupling takes from the gap in r²SCAN on this structure."], "on_the_method": {"known_error": "In our tests on 19 crystals other than halides to which it gave over 6 eV, HSE06 missed the measured gap, mostly an edge of absorption, by 0.65 eV on average, and was usually too narrow."}}, "run_times": {"this_property": ["HSE06 single point with band energies (38 atoms, 12 k-points, bands at 4 k-points): 83 s on 16 vCPUs (AMD EPYC).", "r²SCAN+SOC single point with band energies (38 atoms, 24 k-points, with a search for the band edges over many further k-points): 3.3 min on 16 vCPUs (AMD EPYC).", "Together these used 75 vCPU-minutes.", "Of these, the runs added for a study of the band edges with spin–orbit coupling (methods run: r²SCAN+SOC) used 53 vCPU-minutes.", "A calculation may also rest on runs that weren't added for it."]}}